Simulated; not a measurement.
{"formula": "CrB", "space_group": "Cmcm", "property": "relaxed structure and ground state", "method": {"name": "rev-vdW-DF2", "program": "VASP 6.6.1", "in_general": "The crystal is relaxed with density functional theory in VASP, a plane-wave PAW code, using rev-vdW-DF2, a nonlocal van der Waals functional, with spin. DFT starts from a learned potential's guess (PET-MAD or PET-OMat) where that lies near the starting structure, and from the starting structure too where the guess goes far. A few collinear magnetic orders are tried wherever a moment survives, and the relaxation keeps the starting symmetry unless such an order lowers it. All this is at 0 K, for perfectly ordered crystals, without zero-point energy, spin–orbit coupling or a Hubbard U. VASP gives the energies, forces and stresses, and our own optimiser moves the atoms and the cell, with the stress corrected for the finite cutoff."}, "structure": {"cell": {"a": 2.915, "b": 7.815, "c": 2.905}, "sites": [["Cr", "4c", 0, 0.1458, 0.25], ["B", "4c", 0, 0.4352, 0.25]], "relaxed_in": "rev-vdW-DF2", "starting_structure": "a measured one from the Crystallography Open Database", "before_relaxation": {"space_group": "Cmcm", "cell": {"a": 2.969, "b": 7.858, "c": 2.932}, "sites": [["Cr", "4c", 0, 0.1445, 0.25], ["B", "4c", 0, 0.435, 0.25]]}}, "values": {"volume_Å3_per_atom": 8.27, "density_g_per_cm3": 6.3, "formation_energy_eV_per_atom": -0.52, "band_gap_eV": 0.0, "magnetic_order": "none"}, "measured": ["Measured at an unlisted temperature: a = 2.969 Å, b = 7.858 Å and c = 2.932 Å (Wyckoff, Crystal Structures, volume 1, 1963; COD 9008948). The relaxed volume is 3.3% smaller. In the measured cell, the relaxed fractional coordinates put every atom within 0.01 Å of its measured place."], "notes_on_the_results": {"notes": ["Relaxed CrB: space group Cmcm, 4 atoms in the primitive cell, 8.27 Å³ per atom, 6.30 g/cm³", "Neighbours: Cr has 7 B (4 at 2.15, 2 at 2.20 and 1 at 2.26 Å) and 10 Cr (4 at 2.62, 2 at 2.70 and 4 at 2.91 Å). B has 2 B at 1.77 Å (110° apart) and 7 Cr (4 at 2.15, 2 at 2.20 and 1 at 2.26 Å).", "Formation energy: −0.520 eV per atom, from antiferromagnetic bcc Cr (space group Im-3m) and α-rhombohedral B (space group R-3m).", "Magnetism: no moments. No lower state came from starting with parallel or opposed spins.", "Band gap (rev-vdW-DF2): none, so it is a metal. The density of states at the Fermi level, averaged over about 0.1 eV, is 0.68 per eV per atom."]}, "run_times": {"this_calculation": ["VASP, rev-vdW-DF2 single point, 21 runs (light settings): from 14 s (4 atoms, 672 k-points) to 4.0 min (8 atoms, 378 k-points, spin-polarised) on 16 vCPUs, summing to 25 min.", "The learned potential PET-OMat, finite-difference Hessian to precondition DFT's relaxation, 2 runs (4 atoms): 7 s each on 4 vCPUs (Intel Xeon).", "VASP, rev-vdW-DF2 relaxation, 2 runs (4 atoms, 3 steps): 74 s (576 k-points) and 2.4 min (3,234 k-points) on 16 vCPUs.", "VASP, rev-vdW-DF2 single point with band energies (4 atoms, 1,350 k-points, bands at 550 k-points): 79 s on 16 vCPUs (Intel Xeon).", "Together these used 7.9 vCPU-hours."]}}